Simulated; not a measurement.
{"formula": "UNi4In", "space_group": "F-43m", "property": "magnetic ground state among collinear orders", "method": {"name": "r²SCAN", "program": "dft", "known_error": "On compounds of Ce, Yb and the actinides in our tests, it told rightly whether a magnet has a net moment or is an antiferromagnet in 29 of 41, and gave moments to 30 of 43 that have no magnetic order."}, "notes": ["The moments are spins alone, and a site's is that within a sphere whose radius is about 0.4 of its atom's shortest bond.", "The values with spin–orbit coupling rest on a further run, with no atom moved and the spins started along c. All the others leave it out.", "Moments that are too large can reverse the polarisation's sign, as they do in iron.", "A partly filled 5f shell has several states in r²SCAN, and a calculation can end in one that is up to 0.1 eV per atom above the lowest, with another gap and another ranking of the magnetic orders. In our tests, r²SCAN's volumes for metals with moments on uranium ran from 4% too small to 7% too large.", "The moments on uranium are the spins alone, without the orbital moment, which opposes the spin and is usually as large or larger. The real moments on uranium, and their order, may be quite different, and in many such metals they vanish.", "In our tests r²SCAN made most magnetic metals' net moments too large, a few by over half. A weak moment can be several times too large, and even a large one may not be real.", "DFT can miss strong correlation in the 5f bands of uranium, so the real states at the Fermi level may be quite different."], "caution": "Some of these results are doubtful; see the notes after them.", "values": {"magnetic_order": "ferrimagnetic", "kind_of_order_is_decided_in_this_method": true, "net_moment_μB_per_formula_unit": 0.41, "magnetisation_T": 0.056, "site_moments_μB": {"U": [1.68, -1.8], "Ni": [0.24, 0.05]}, "spin_polarisation_at_fermi_level_percent": -10, "with_spin_orbit": {"sizes_of_spin_moments_μB": {"U": {"from": 1.26, "to": 1.5}, "Ni": {"from": 0.12, "to": 0.28}}, "net_spin_moment_μB_per_formula_unit": 0.53}, "without_it_on_the_same_k_points": {"sizes_of_spin_moments_μB": {"U": {"from": 1.69, "to": 1.81}, "Ni": {"from": 0.05, "to": 0.25}}, "net_spin_moment_μB_per_formula_unit": 0.45}, "list_of_orders": [{"order": "the ground state's order (spins opposed in 2/3 of the U–U pairs at 4.94 Å and none at 6.99 Å)", "energy_meV_per_magnetic_atom": -0.4}, {"order": "parallel spins on U with Ni opposed", "energy_meV_per_magnetic_atom": 0}, {"order": "spins opposed in 7/12 of the U–U pairs at 4.94 Å and half at 6.99 Å", "energy_meV_per_magnetic_atom": 3.0}, {"order": "spins opposed in half of the U–U pairs at 4.94 Å and all at 6.99 Å", "energy_meV_per_magnetic_atom": 6.5}]}, "structure": {"cell": {"a": 7.005}, "sites": [["U", "4a", 0, 0, 0], ["Ni", "16e", 0.6238, 0.6238, 0.6238], ["In", "4c", 0.25, 0.25, 0.25]], "relaxed_in": "r²SCAN", "starting_structure": "a calculated one from the Materials Project"}, "ground_state": {"method": "r²SCAN", "program": "dft", "energy_above_hull_meV_per_atom": 0}, "notes_on_the_results": {"notes": ["By their coarse meshes of k-points, the list's energies can be several meV off.", "The polarisation is averaged over about 0.1 eV, and is negative since it favours the minority spin.", "Spins are opposed in 2/3 of the U–U pairs at 4.95 Å and in none at 7.00 Å.", "This is the lowest state found from seven collinear starts. The list's distances and energies, per U, are from rougher runs with fewer k-points, on the structure relaxed from parallel spins. With the two compared states relaxed and with the full k-points, this state lies 5.0 meV per U below the state whose large U spins are parallel. The list leaves out further states, from +17.8 up.", "In its magnetic order, a distortion strains the crystal by up to 0.4%, which is averaged out in the structure that is given."]}}